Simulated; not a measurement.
{"formula": "C20H24Cd2Cl4N2O4", "space_group": "P-1", "property": "effective masses", "method": {"name": "r²SCAN+rVV10 without spin–orbit coupling or phonons, as the bare bands' conductivity masses, averaged over each edge's carriers at 300 K", "program": "The DFT code and BoltzTraP2 26.3.1"}, "notes": ["A carrier's mass is the harmonic mean over directions.", "The distance to the next band is the least at one k-point, among the states within 0.1 eV of the edge.", "A density-of-states mass gives the effective density of states at 300 K, and can lie under the conductivity mass where a band isn't parabolic.", "Values are capped at 50 mₑ. A heavier mass is only rough, and the interpolation's noise can make it far too light.", "Coordinates of k are in the reciprocal axes of the conventional cell.", "The remaining notes are on the crystal's structure and ground state.", "The gap in r²SCAN+rVV10 is typically 20 to 30% too narrow, by our tests."], "caution": "Some of these results are doubtful; see the notes after them.", "values": {"electron_mass_mₑ": 10, "electron_masses_by_direction_mₑ": {"at 6° from the normal to the ac plane": 5.8, "at 15° from c": 11, "at 17° from the normal to the bc plane": 28}, "electron_mass_within_layers_mₑ": 16, "electron_density_of_states_mass_mₑ": 8.5, "effective_density_of_conduction_states_at_300_K_per_cm3": 6.2e+20, "conduction_bottom_at": "near k = (0.26, −0.43, 0.45)", "distance_to_the_next_conduction_band_eV": 1.16, "hole_mass_mₑ": 6.1, "hole_masses_by_direction_mₑ": {"at 14° from b": 2.4, "at 5° from a": 15, "at 2° from the normal to the ab plane": "over 50"}, "hole_mass_within_layers_mₑ": 17, "hole_density_of_states_mass_mₑ": 5.8, "effective_density_of_valence_states_at_300_K_per_cm3": 3.5e+20, "valence_top_at": "zone-boundary point k = (0, 0.5, 0)", "distance_to_the_next_valence_band_eV": 0.91}, "structure": {"cell": {"a": 7.155, "b": 8.092, "c": 11.297, "alpha": 106.05, "beta": 99.75, "gamma": 99.63}, "sites": [["N", "2i", 0.2198, 0.2459, 0.7738], ["H", "2i", 0.0245, 0.2192, 0.6049], ["H", "2i", 0.1088, 0.23, 0.8218], ["H", "2i", 0.0803, 0.0184, 0.6224], ["H", "2i", 0.1049, 0.4777, 0.1883], ["H", "2i", 0.1506, 0.4029, 0.3868], ["H", "2i", 0.2053, 0.5033, 0.7701], ["H", "2i", 0.2542, 0.1712, 0.5862], ["H", "2i", 0.3585, 0.4928, 0.908], ["H", "2i", 0.3246, 0.1854, 0.8061], ["H", "2i", 0.3501, 0.6262, 0.5873], ["H", "2i", 0.4357, 0.4486, 0.7633], ["H", "2i", 0.4524, 0.0805, 0.3016], ["Cd", "1a", 0, 0, 0], ["Cd", "1d", 0.5, 0, 0], ["C", "2i", 0.1386, 0.1573, 0.6365], ["C", "2i", 0.1896, 0.5778, 0.2748], ["C", "2i", 0.2173, 0.5348, 0.3891], ["C", "2i", 0.2517, 0.7863, 0.1516], ["C", "2i", 0.2736, 0.7415, 0.2724], ["C", "2i", 0.3107, 0.4359, 0.8057], ["C", "2i", 0.3272, 0.657, 0.4992], ["C", "2i", 0.3876, 0.8742, 0.3855], ["C", "2i", 0.4152, 0.8294, 0.5011], ["C", "2i", 0.4719, 0.0441, 0.3876], ["O", "2i", 0.0845, 0.7975, 0.1013], ["O", "2i", 0.4035, 0.8123, 0.1106], ["Cl", "2i", 0.1752, 0.8676, 0.8197], ["Cl", "2i", 0.3225, 0.2226, 0.1143]], "relaxed_in": "r²SCAN+rVV10", "starting_structure": "a measured one from the Crystallography Open Database"}, "ground_state": {"method": "r²SCAN+rVV10", "program": "dft", "energy_above_hull_meV_per_atom": 127, "magnetic_order": "none"}, "notes_on_the_results": {"notes": ["Holes, whose edge lies at the zone-boundary point k = (0, 0.5, 0): 2.39 mₑ at 14° from b, 14.6 at 5° from a and 120 at 2° from the normal to the ab plane, with a harmonic mean of 6.06. Within the layers the mass runs from 13.9 mₑ at 15° from a to 21.3 at 10° from [101], with a harmonic mean of 16.8. Their density-of-states mass, with all bands and valleys, is 5.80 mₑ. At the edge's own wavevector, the next band lies 1.06 eV lower. Among the states within 0.1 eV of the edge, that vertical distance falls to about 0.91 eV.", "The remaining notes are on the crystal's structure and ground state.", "Its volume ends 5% smaller than in the measured structure from which it began. The calculation leaves out thermal and zero-point expansion."], "on_the_method": {"known_error": "We have no test on bands as narrow as its electrons' and holes', whose masses depend strongly on the functional, and whose real carriers often hop as small polarons."}}, "run_times": {"this_property": ["r²SCAN+rVV10 single point with band energies, 5 runs (56 atoms, 18 k-points): from 7 s (bands at 1 k-point) to 58 s (bands at 320 k-points) on 16 vCPUs (AMD EPYC), summing to 3.3 min.", "BoltzTraP2, band interpolation and Boltzmann transport (56 atoms, 2 bands, 316 irreducible k-points): 3 s on 4 vCPUs (AMD EPYC).", "Together these used 52 vCPU-minutes."]}}